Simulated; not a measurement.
{"formula": "Tl3GeF7", "space_group": "Cm", "property": "refractive index and optical absorption", "method": {"name": "r²SCAN+rVV10 by independent particles, moved to HSE06's gap, without excitons, local fields, phonons or spin–orbit coupling", "program": "dft", "known_error": "In our tests on 54 crystals with direct gaps over 1.2 eV, it missed the refractive index measured below the gap by 3% on average, while Abbe numbers were about a quarter too high, and absorption near the edge was often only half the measured."}, "notes": ["Local fields would lower the index and the absorption most for light polarised perpendicular to its layers. In our tests on four layered semiconductors, that index less the one within the layers was 0.2 to 0.6 too high, so a large birefringence may be half the real one, and a small one many times too small or of the wrong sign.", "The onsets rest on HSE06's gap, which is too narrow in such halides, and leave out excitons, which lower a real edge and so take back part of that error. In our tests on five, that gap lay from 1.5 eV under the measured edge of absorption to 0.3 above it.", "In our tests on five halides of Tl or Pb, HSE06's gap with the coupling was 0.4 to 1.0 eV narrower than the measured one.", "Coordinates of k are in the reciprocal axes of the conventional cell.", "The remaining notes are on the crystal's structure and ground state.", "Without spin–orbit coupling, the gap in r²SCAN+rVV10 of a halide of Tl or Pb is typically about 10% too narrow.", "With spin–orbit coupling a gap in r²SCAN+rVV10 is usually too narrow, so it needn't be nearer the real one than the gap without."], "caution": "Some of these results are doubtful; see the notes after them.", "structure": {"cell": {"a": 8.182, "b": 7.969, "c": 6.84, "beta": 117.88}, "sites": [["Tl", "2a", 0, 0, 0], ["Tl", "4b", -0.0006, 0.2529, 0.5354], ["Ge", "2a", 0.5028, 0, 0.0592], ["F", "2a", 0.0611, 0, 0.3725], ["F", "2a", 0.3708, 0, 0.2126], ["F", "2a", 0.6399, 0, 0.9182], ["F", "4b", 0.1475, 0.3384, 0.2468], ["F", "4b", 0.3533, 0.1606, 0.8799]], "relaxed_in": "r²SCAN+rVV10", "starting_structure": "a calculated one from the Alexandria database"}, "values": {"refractive_index_at_long_wavelengths": 1.77, "electronic_permittivity": 3.14, "refractive_index_at_589_nm": 1.81, "refractive_index_at_589_nm_by_polarisation": {"perpendicular to the bc plane": 1.77, "along b": 1.82, "along c": 1.85}, "birefringence_at_long_wavelengths": 0.073, "birefringence_at_589_nm": 0.087, "abbe_number": 26, "onset_of_direct_absorption_at_1_per_μm_eV": 4.76, "onset_above_band_gap_eV": 0.53, "onset_of_direct_absorption_at_10_per_μm_eV": 4.85, "direct_absorption_at_589_nm_per_μm": 0, "efficiency_of_an_ideal_solar_cell_0.5_μm_thick_by_direct_absorption_percent": 0.0}, "ground_state": {"method": "r²SCAN+rVV10", "program": "dft", "energy_above_hull_meV_per_atom": 36, "magnetic_order": "none"}, "notes_on_the_results": {"notes": ["Every transition is moved up by 0.69 eV, which makes the least direct gap 4.76 eV, as in HSE06. The band gap in HSE06 is 4.23 eV, and without phonons nothing is absorbed between the two.", "The transition across r²SCAN+rVV10's least direct gap, at a point near k = (0.92, 0.07, −0.25), is allowed: its Kane energy 2|p|²/m is 1.29 eV, as a mean over polarisations. Another strong transition lies only 0.10 eV higher, and isn't counted.", "The polarisations' onsets lie close together: their spread, from where one reaches 1 per μm to where all do, is 0.03 eV.", "Up to 12 eV, the mean ε₂, smoothed by 0.1 eV, has peaks of 3.8 at 6.1 eV, 4.1 at 6.6 eV and 2.7 at 8.7 eV.", "Spin–orbit coupling, which is left out, narrows the least direct gap by 0.14 eV, and may move the onsets by as much.", "The remaining notes are on the crystal's structure and ground state.", "Another structure of this formula, one from the Materials Project in space group P4/mbm, lies 16 meV per atom below the crystal."]}, "run_times": {"this_property": ["HSE06 single point with band energies (11 atoms, 32 k-points, bands at 5 k-points): 12 s on 16 vCPUs (AMD EPYC).", "r²SCAN+rVV10 single point with independent-particle optics (11 atoms, 100 k-points, 91 bands, k·p interpolation between the k-points): 77 s on 4 vCPUs (Intel Xeon).", "r²SCAN+rVV10 single point with independent-particle optics (11 atoms, 100 k-points, 1 k-point for the optics, 22 empty bands): 57 s on 4 vCPUs (Intel Xeon).", "Together these used 12 vCPU-minutes."]}}